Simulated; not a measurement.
{"step": "SiCl2I* → SiClI* + Cl*", "face": "tetragonal WSi₂(112)", "about": "Part of a network of reactions for the thermal atomic layer deposition of WSi2 on itself. The slab was cut from the crystal at rev-vdW-DF2's lattice (a = 3.226, c = 7.858 Å), and is 8.4 Å thick, with its lowest 57% of atoms held and Si outermost. In rev-vdW-DF2 it had the lowest surface energy of 19 endings of 9 low-index faces that aren't polar, each in its smallest cell, at chemical potentials midway between those of the film's equilibria with its two neighbouring solids. In rev-vdW-DF2's tests of this slab with Cl, CO and an adatom, a finer k-mesh than the energies' moved an energy of adsorption by up to 0.005 eV (0.3%), a wider cell (where the site was the same) by 0.04 eV (2.4%), and more held layers by 0.09 eV (5.5%), where the percentages are of those energies' mean size. Its outer atoms shift off their symmetric places, in patterns that lie within 0.02 eV a cell of one another. The film is taken to be this form of the crystal, though it may grow in another, or be amorphous.", "method": "Plane-wave PAW DFT in our DFT code. rev-vdW-DF2 made the structures and vibrations, from starts that learned potentials proposed, and r²SCAN+rVV10, optB88-vdW and RPBE are single points on those structures. optB88-vdW is close kin to rev-vdW-DF2, so their agreement shows little, and RPBE has no dispersion, so it binds large fragments too weakly. A star marks what is adsorbed. Each fragment is alone in its cell on a clean face, where a film that grows is crowded and rough. Energies are electronic, with no zero-point energy unless they say so. The slab is W24Si60, with its lowest 48 atoms held, in a cell of 1.24 nm² by 25 Å, with a dipole correction. Its k-mesh is 2×2 shifted for structures and 3×3 for energies, which are extrapolated from a Gaussian smearing of 0.2 eV. Each energy had a search for lower electronic states. rev-vdW-DF2's also tested for a magnet, and the other methods have spin only where it found one. Wavenumbers are with the slab held still, so by the reduced mass the stretch of a bond to one of its atoms is too low, by up to about half where that atom is much the lighter. Reactants and products are each at their lowest found, and apart, from runs that aren't among those timed here. Atoms count as bonded within 1.22 times the sum of their covalent radii plus 0.1 Å, and hollows of different stacking aren't told apart.", "search": "The learned potential PET-MAD began 18 scans and 40 guesses with the bonds half made, and refined the lowest, which it also tried at 24 other places. Another learned potential climbed from 32 copies of the lowest tops. DFT tried 1 of the lowest paths, and a lower one may exist. Moves between sites and conformers are taken to be faster than the step. One calculator jumped between all these structures, which is the likely cause of any warning on its trajectory's energy.", "known_errors": ["Against 15 barriers of small molecules on Ru, Rh, Ir and NiAl, derived from measurements (three are those of functionals that match molecular beams, one of them RPBE), the mean absolute error was 0.41 eV (46% of the mean size) in rev-vdW-DF2, 0.50 (55%) in r²SCAN+rVV10, 0.35 (39%) in optB88-vdW and 0.16 (18%) in RPBE. On average rev-vdW-DF2 put the 7 from the gas 0.56 eV (77%) too low, the 5 splittings on the surface 0.29 eV (31%) too low and the 3 recombinations 0.28 eV (22%) too high. In rev-vdW-DF2, 29 differences between them of over 0.2 eV (0.87 on average) were 58% off, and 86% had the right sign. So rev-vdW-DF2 missed our pass mark (0.2 eV and 25%, with differences under 50% off and 85% right in sign). RPBE met it. Trends between faces are barely tested. No measured case had a halogen, a precursor or a large ligand, or was on Mo or a silicide.", "A random 162 steps were searched again on PET-MAD alone, about three times as hard and from another seed. In rev-vdW-DF2 its top was over 0.1 eV lower (about 14% of a typical barrier) in 24, and that much higher in 11. Only 10 of the lower ones were converged saddles that lead to the products, and those were at most 0.5 eV lower.", "As a test of the program alone, VASP made r²SCAN+rVV10 single points on the same structures for 1099 steps of smaller fragments without spin. Its barriers differed from our DFT code's by a mean 0.004 eV (0.6% of their mean size), and by at most 0.03."], "outcome": "The top is a saddle that was converged on DFT's forces, with a negative curvature along its mode. DFT relaxations from its two sides gave the structures before and after it. Those could stop at 0.05 eV/Å, so either may be a shelf and no true minimum.", "top_above_the_reactants_eV": {"rev-vdW-DF2": 0.07, "r²SCAN+rVV10": 0.11, "optB88-vdW": 0.21, "RPBE": 0.4, "range": "0.33 eV, 167% of their mean size (0.14 eV without RPBE)"}, "reaction_energy_eV": {"rev-vdW-DF2": -0.47, "r²SCAN+rVV10": -0.53, "optB88-vdW": -0.39, "RPBE": -0.29, "range": "0.24 eV, 57% of their mean size (0.14 eV without RPBE)", "signs": "agree"}, "rates": {"about": "By transition-state theory, at kT/h over the highest in free energy of the top and the two sides, with no tunnelling, diffusion or count of equivalent paths. Where two fragments meet, a constant is per site, and is to be multiplied by both coverages. The adsorbate's atoms vibrate harmonically on a rigid slab, with imaginary modes and those under 50 cm⁻¹ raised to that, which understates the entropy of what is loosely bound.", "°C": [200, 300, 400], "forward": {"rev-vdW-DF2_zero_point_change_to_the_top_eV": -0.02, "rev-vdW-DF2_prefactor_over_the_top_at_300_°C_per_s": "1.5e+12", "log10_rate_constant_per_s": {"rev-vdW-DF2": [11.7, 11.8, 11.8], "r²SCAN+rVV10": [11.2, 11.4, 11.6], "optB88-vdW": [10.1, 10.5, 10.8], "RPBE": [8.1, 8.8, 9.4], "range": [3.6, 3.0, 2.4], "range_without_RPBE": [1.6, 1.3, 1.0]}}, "backward": {"rev-vdW-DF2_zero_point_change_to_the_top_eV": -0.01, "rev-vdW-DF2_prefactor_over_the_top_at_300_°C_per_s": "1.7e+12", "log10_rate_constant_per_s": {"rev-vdW-DF2": [6.7, 7.7, 8.3], "r²SCAN+rVV10": [5.5, 6.7, 7.5], "optB88-vdW": [6.0, 7.1, 7.9], "RPBE": [5.0, 6.3, 7.2], "range": [1.7, 1.4, 1.1], "range_without_RPBE": [1.2, 1.0, 0.8]}}}, "in_rev-vdW-DF2": {"apart": {"SiCl2I*": "Si to 1 Si", "Cl*": "Cl to 1 Si", "SiClI*": "Si to 1 Si and 1 W"}, "along_the_path": {"before": {"eV_against_the_top_on_the_structures_mesh": 0.0, "parting_Cl1–Si2_Å": 2.33, "bonded": "Cl to 1 Si; Si to 2 Si and 1 W; I to 1 Si"}, "top": {"eV_against_the_top_on_the_structures_mesh": 0.0, "parting_Cl1–Si2_Å": 2.49, "bonded": "Cl to 1 Si; Si to 2 Si and 1 W; I to 1 Si"}, "after": {"eV_against_the_top_on_the_structures_mesh": -0.22, "parting_Cl1–Si2_Å": 3.41, "bonded": "Cl to 1 Si; Si to 2 Si and 1 W; I to 1 Si"}}, "at_the_top": {"bonds_to_the_slab_Å": {"Cl1–Si(s)": [2.26], "Si2–W(s)": [2.44], "Si2–Si(s)": [2.79, 2.79], "I4–Si(s)": [2.88]}, "own_bonds_Å": {"Cl1–Si2": 2.49, "Si2–Cl3": 2.09, "Si2–I4": 2.61}, "bader_charge_e": -0.6, "bader_charges_e": {"Cl1": -0.68, "Si2": 1.14, "Cl3": -0.73, "I4": -0.33}, "work_function_eV": {"clean": 4.63, "with_it": 4.53}, "d_band_centre_of_the_bonded_atoms_when_clean_eV": -0.31, "largest_move_of_a_slab_atom_Å": 0.74, "wavenumbers_cm-1": "21 40 52 73 86 118 129 150 197 265 316 500", "structure_Å": "Cl1 0.00 0.00 2.21; Si2 2.24 0.58 1.28; Cl3 3.10 -0.97 2.39; I4 2.92 2.59 2.79; Si(s) -0.08 -0.29 -0.03; W(s) 1.86 0.98 -1.10; Si(s) 4.34 0.16 -0.51; Si(s) 3.22 3.13 -0.02"}}, "doubts": ["Some of these results are doubtful; see the notes after them."], "notes_on_the_results": {"doubts": ["On a rigid slab the saddle has no imaginary mode, so its lowest one is left out of the rates."]}, "run_times": ["a search for a fragment's poses with the learned potential PET-MAD (88 atoms): 632 s on 16 vCPUs (Intel Xeon).", "a search for a step's saddles with the learned potential PET-MAD (88 atoms): 413 s on 16 vCPUs (AMD EPYC).", "rev-vdW-DF2 search for a saddle and its ends in our DFT code, with the learned potential PET-MAD choosing the steps (88 atoms): 240 s on 16 vCPUs (AMD EPYC).", "rev-vdW-DF2 relaxation of a slab in our DFT code (84 atoms): 26 s on 16 vCPUs (AMD EPYC).", "rev-vdW-DF2 single point on a slab in our DFT code, with a search for lower electronic states, 3 runs (84 to 88 atoms): 16 to 181 s each on 16 vCPUs (AMD EPYC).", "r²SCAN+rVV10 single point on a slab in our DFT code, with a search for lower electronic states, 2 runs (84 to 88 atoms): 82 to 112 s each on 16 vCPUs (AMD EPYC).", "optB88-vdW single point on a slab in our DFT code, with a search for lower electronic states, 2 runs (84 to 88 atoms): 29 to 34 s each on 16 vCPUs (AMD EPYC).", "RPBE single point on a slab in our DFT code, with a search for lower electronic states, 2 runs (84 to 88 atoms): 19 to 27 s each on 16 vCPUs (AMD EPYC).", "searches for saddles and their ends with a learned potential, and not DFT (88 atoms): 14 s on one shared H100.", "rev-vdW-DF2 force constants of an adsorbate by finite differences in our DFT code (88 atoms): 407 s on 16 vCPUs (Intel Xeon)."]}